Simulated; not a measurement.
{"formula": "Ca3La3YS8", "space_group": "R-3m", "property": "plasma frequency and Fermi velocity", "method": {"name": "r²SCAN+rVV10", "program": "The DFT code and BoltzTraP2 26.3.1", "known_error": "In our tests on 28 metals, its plasma frequencies missed the measured ones by 13% in the median and were mostly too high, most of all in the magnets Fe and FeSn, at 1.7 and 2.6 times the measured."}, "notes": ["BoltzTraP2 interpolated the bands from 189 irreducible k-points. The sums over the Fermi surface are at 300 K, without spin–orbit coupling. The plasma frequency is Drude's, unscreened. All electrons are taken to have one mean free path λ, which isn't calculated. Correlations that make electrons heavier are left out."], "values": {"plasma_frequency_eV": 3.1, "rms_fermi_velocity_1e5_m_per_s": 5.8, "resistivity_times_mean_free_path_1e-16_ohm_m2": 29.8, "lowest_plasma_frequency_eV": 3.07, "highest_plasma_frequency_eV": 3.12, "resistivity_times_mean_free_path_along_best_axis_1e-16_ohm_m2": 29.3, "resistivity_times_mean_free_path_along_worst_axis_1e-16_ohm_m2": 30.0}, "structure": {"cell": {"a": 8.159, "c": 19.767}, "sites": [["Ca", "9d", 0.5, 0, 0.5], ["La", "9e", 0.5, 0, 0], ["Y", "3a", 0, 0, 0], ["S", "6c", 0, 0, 0.246], ["S", "18h", 0.1581, 0.8419, 0.0816]], "relaxed_in": "r²SCAN+rVV10", "starting_structure": "a calculated one from the Alexandria database"}, "ground_state": {"method": "r²SCAN+rVV10", "program": "dft", "energy_above_hull_meV_per_atom": 72, "magnetic_order": "none"}, "notes_on_the_results": {"notes": ["The plasma frequency is 3.12 eV in the ab plane and 3.07 along c, with a root mean square of 3.10. On their own k-mesh, these sums have 0.28 states per eV and atom at the Fermi level.", "The resistivity times λ is 30.0 × 10⁻¹⁶ Ω m² in the ab plane and 29.3 along c, with a harmonic mean of 29.8.", "The remaining notes are on the crystal's structure and ground state.", "The ground state's Fermi level lies about 0.8 eV above a gap of about 2.1 eV, with 2 electrons between them for every 15 atoms."]}, "run_times": {"this_property": ["r²SCAN+rVV10 single point with band energies, 5 runs (15 atoms, 5×5×5 k-mesh): from 10 s (bands at 32 k-points) to 27 s (bands at 320 k-points) on 16 vCPUs (AMD EPYC), summing to 92 s.", "BoltzTraP2, band interpolation and Boltzmann transport, 3 runs (15 atoms, 3 bands): from 3 s (32 irreducible k-points) to 4 s (189 irreducible k-points) on 4 vCPUs (AMD EPYC), summing to 10 s.", "Together these used 25 vCPU-minutes."]}}